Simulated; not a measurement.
{"formula": "DyCoSn2", "space_group": "P-1", "property": "orbital make-up of the electronic states", "method": {"name": "r²SCAN, with Löwdin's projections of the states", "program": "our DFT code", "known_error": "In our tests on 61 crystals, our DFT code and VASP agreed within 0.05 eV on a centre and 1 point on a share nine times in ten, but another choice of orbitals often changes a share by 10 to 60% of itself, and typically moves a centre by 0.1 eV, or by 0.3 for an early metal's d and 0.7 for a metal's p."}, "notes": ["Our DFT code projects the states on free atoms' orbitals, made orthogonal by Löwdin's method, and our own script averages over energy, so counts and shares are approximate.", "A shell's centre is the mean energy of the middle 80% of its filled states, over all its element's atoms, and its marks are the means around their 10% and 90% points. Its count includes its share of the bonds, so a formally empty shell has one too.", "Energies are from the Fermi level, and states are counted down to −12 eV, or −17 for Dy 5d, Sn 5s and Sn 5p. A shell may have gaps between its marks, so its centre is a mean and needn't be a level. Weight in a distant band can pull a mark far out, and the centre too.", "Densities of states are of both spins, and are converged to about 5%, except beside narrow peaks and in dips. Those at the Fermi level are averaged over about 0.1 eV, so beside a steep edge they take in its tail.", "The rest of the states lies in shells that aren't named, such as most elements' outer s, or in no orbital, as between the atoms. Most metals' empty p shells aren't projected on, so their neighbours' counts and shares take in part of that weight.", "The d shell of Dy is wide enough to take in part of the neighbours' states, so its weight in the filled states and at the Fermi level can be too high.", "These states are calculated without spin–orbit coupling, which would split Sn 5p.", "The remaining notes are on the crystal's structure and ground state.", "Dy is calculated as trivalent, with its 4f electrons held in the core, so their moment and levels are left out. Its PAW file is pslibrary's, regenerated with an added f projector that was set by agreement with VASP.", "r²SCAN puts the magnetic metals Cr, Fe and Co too low in energy beside many of their compounds, so one that has been made can seem unstable, most of all where that element is among its competing phases.", "The ground state's values with spin–orbit coupling are our DFT code's without it, plus the changes that VASP finds in r²SCAN, since our DFT code can't add it with our PAW files that hold 4f electrons in the core."], "caution": "The crystal's structure or ground state is in some doubt; see the notes after the results.", "structure": {"cell": {"a": 4.321, "b": 4.355, "c": 9.369, "alpha": 96.03, "beta": 90.09, "gamma": 90.33}, "sites": [["Dy", "2i", 0.2487, 0.2025, 0.242], ["Co", "2i", 0.2503, 0.2924, 0.655], ["Sn", "2i", 0.2502, 0.7537, 0.5001], ["Sn", "2i", 0.2505, 0.3233, 0.9194]], "relaxed_in": "r²SCAN", "starting_structure": "a calculated one from the Materials Project"}, "values": {"filled_shells": {"Dy 5d": {"electrons_per_atom": 2.2, "centre_eV": -2.45, "lower_mark_eV": -7.2, "upper_mark_eV": -0.5}, "Co 3d": {"electrons_per_atom": 8.0, "centre_eV": -1.74, "lower_mark_eV": -3.2, "upper_mark_eV": -0.7}, "Sn 5s": {"electrons_per_atom": 1.4, "centre_eV": -7.71, "lower_mark_eV": -10.1, "upper_mark_eV": -3.5}, "Sn 5p": {"electrons_per_atom": 2.8, "centre_eV": -3.05, "lower_mark_eV": -6.9, "upper_mark_eV": -0.8}}, "states_at_the_fermi_level_per_eV_per_atom": 0.29, "mean_states_per_eV_per_atom_in_ranges_from_the_fermi_level": {"−1.5 to 0 eV": 0.95, "−0.3 to 0 eV": 0.44, "0 to 0.3 eV": 0.37, "0 to 1.5 eV": 0.54}, "shares_at_the_fermi_level_percent": {"Co 3d": 38, "Sn 5p": 28, "Dy 5d": 24, "Sn 5s": 3, "the rest": 6}, "states_at_the_fermi_level_per_eV_per_atom_of_its_element": {"Dy 5d": 0.28, "Co 3d": 0.44, "Sn 5s": 0.016, "Sn 5p": 0.16}}, "ground_state": {"method": "r²SCAN", "program": "our DFT code", "energy_above_hull_meV_per_atom": 92, "magnetic_order_without_4f_moments": "antiferromagnetic"}, "notes_on_the_results": {"notes": ["Within 1.5 eV of the Fermi level the density of states, per eV and atom and averaged over about 0.1 eV, is highest (1.48) at −1.10 eV. Within 1.5 eV of the Fermi level it is lowest (0.28) at +0.05 eV.", "The remaining notes are on the crystal's structure and ground state.", "The crystal's structure is within 0.1 Å of space group P2_1/m.", "The crystal's relaxation began in space group Cmcm with 8 atoms in the primitive cell, and didn't keep that symmetry.", "Another structure of this formula, one from Alexandria in space group Cmcm, lies 19 meV per atom below the crystal.", "Only some starts reach its moments, and DFT often gives such a metal moments that the real one lacks, so this one's may not be real."]}, "run_times": {"this_property": ["Our DFT code, r²SCAN single point with density of states (16 atoms, 144 k-points, 847-point k-mesh for the density of states, spin-polarised): 5.3 min on 16 vCPUs (AMD EPYC)."]}}